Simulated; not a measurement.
{"formula": "RbCdF3", "space_group": "Pm-3m", "property": "surface energy and band edges", "of": {"face": "(2 1 0)", "terminations": ["F (out of CdF2), with Rb (out of RbF) at 0.99 Å and CdF2 at 1.98 Å beneath it as cut", "F (out of RbF), with CdF (out of CdF2) at 0.99 Å and RbF at 1.97 Å beneath it as cut"]}, "method": {"name": "r²SCAN on a slab", "program": "dft"}, "notes": ["The cut isn't flat, but goes round some atoms.", "The cut breaks 22.9 Rb–F (3.12 Å) and 6.9 Cd–F (2.21 Å) bonds per nm², for the two new faces together.", "The slab's two sides differ, so its energy and stress are their means, and any pair of numbers is in the order of the terminations.", "The slab is bare and stoichiometric. A learned potential (PET-OMat) chose its cut and starting positions, from which r²SCAN relaxed it, with its middle held.", "The remaining notes are on the crystal's structure and ground state.", "The gap of a halide in r²SCAN is typically 25 to 35% too narrow, by our tests."], "caution": "Some of these results are doubtful; see the notes after them.", "structure": {"cell": {"a": 4.415}, "sites": [["Rb", "1a", 0, 0, 0], ["Cd", "1b", 0.5, 0.5, 0.5], ["F", "3c", 0, 0.5, 0.5]], "relaxed_in": "r²SCAN", "starting_structure": "a calculated one from the Materials Project", "slab": {"atoms": 45, "thickness_A": 17.8, "surface_cell": {"a": 4.42, "b": 9.87, "gamma": 90.0}}}, "values": {"mean_surface_energy_J_per_m2": null, "ionisation_energy_eV": null, "electron_affinity_eV": null}, "ground_state": {"method": "r²SCAN", "program": "dft", "energy_above_hull_meV_per_atom": 0, "magnetic_order": "none"}, "notes_on_the_results": {"notes": ["More than 3.5 Å below the face, neighbouring atoms move 0.5 Å against each other as the slab relaxes, so it may no longer be a piece of this crystal. So its figures are unreliable, and none is given as a value."], "on_the_method": {"known_error": "None applies, since it gives no value."}}, "run_times": {"this_property": ["The learned potential PET-OMat, first guess at the structure, which DFT may not use (5 atoms): 9 s on 4 vCPUs (AMD EPYC).", "The learned potential PET-OMat, screening and relaxations of candidate slabs, 3 runs (at most 128 atoms): from 64 s (1 face) to 4.7 min (7 faces) on 16 vCPUs (AMD EPYC), summing to 7.4 min.", "r²SCAN single point, 13 runs: from 5 s (5 atoms, 150 k-points) to 59 s (35 atoms, 20 k-points, cell with vacuum) on 4 vCPUs (AMD EPYC), summing to 4.9 min.", "r²SCAN single point, 8 runs (cell with vacuum): from 13 s (30 atoms, 15 k-points) to 69 s (90 atoms, 9 k-points) on 16 vCPUs (AMD EPYC), summing to 3.8 min.", "r²SCAN relaxation in a fixed cell (20 atoms, 16 k-points, cell with vacuum, 4 steps): 29 s on 4 vCPUs (AMD EPYC).", "r²SCAN relaxation in a fixed cell, 9 runs (cell with vacuum): from 13 s (25 atoms, 12 k-points, 5 steps) to 77 s (90 atoms, 4 k-points, 7 steps) on 16 vCPUs (AMD EPYC), summing to 5.0 min.", "r²SCAN single point with band energies, 5 runs (cell with vacuum): from 19 s (30 atoms, 25 k-points, bands at 23 k-points) to 1.8 min (90 atoms, 9 k-points, bands at 14 k-points) on 16 vCPUs (AMD EPYC), summing to 4.8 min.", "r²SCAN single point with band energies, 2 runs (5 atoms, bands at 1 k-point): 5 s (5×5×5 k-mesh) and 6 s (54 k-points) on 4 vCPUs (AMD EPYC).", "HSE06 single point, 5 runs: from 6 s (5 atoms, 54 k-points) to 1.9 min (60 atoms, 4 k-points, cell with vacuum) on 16 vCPUs (AMD EPYC), summing to 3.7 min.", "Together these used 7.0 vCPU-hours.", "These runs were for 5 cuts of its faces together."]}}